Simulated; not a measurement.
{"formula": "AlSnSbO6", "space_group": "P-31c", "property": "point defect", "of": {"defect": "Si on Al's site"}, "method": {"name": "HSE06 supercell at one k-point, with the atoms held where r²SCAN left them after a search in PBEsol, and corrected for its size", "program": "VASP 6.6.1, with our DFT code for the band gap and the permittivities, and pydefect 0.10.1 for the correction"}, "notes": ["Charges from +1 to −1 were calculated, in a supercell of 72 atoms whose images lie 10.0 Å apart. There, at one mean-value k-point, away from Γ, VASP relaxed nine defect structures with PBEsol, and then, with r²SCAN, the best at each charge that the defect held. A relaxation stops, often at its first step in the second functional, once it is predicted to gain under 4 meV more in the first or 8 meV in the second, and that gain is counted. One that runs out of steps may have up to 50 meV left. The size correction (after Kumagai and Oba) uses a static permittivity of 10.7 to 12.3 by axis.", "Only the nearest neighbours are listed, so longer bonds may be left out.", "The remaining notes are on the crystal's structure and ground state.", "The gap in r²SCAN is typically 20 to 30% too narrow, by our tests."], "caution": "Some of these results are doubtful; see the notes after them.", "values": {"host_band_gap_eV": 3.56, "stable_charges": [1, 0], "further_charges_may_be_stable": true, "transition_levels": [{"charges": "+1/0", "above_valence_band_eV": 3.53, "below_conduction_band_eV": 0.03, "kind": "shallow donor"}]}, "structure": {"cell": {"a": 4.997, "c": 8.867}, "sites": [["Al", "2c", "1/3", "2/3", 0.25], ["Sn", "2b", 0, 0, 0], ["Sb", "2d", "2/3", "1/3", 0.25], ["O", "12i", 0.0113, 0.3521, 0.1323]], "relaxed_in": "r²SCAN", "starting_structure": "a calculated one from the Alexandria database"}, "ground_state": {"method": "r²SCAN", "program": "our DFT code", "energy_above_hull_meV_per_atom": 42, "magnetic_order": "none"}, "notes_on_the_results": {"notes": ["VASP then ran HSE06 on two of the defect's structures and on the perfect cell, with the atoms held. Those are the states that were stable in r²SCAN or might become so, and the hybrid hasn't tested any other charge. The valence-band top is the perfect cell's highest level, moved by r²SCAN's step from its k-point to the true top, and the gap of 3.6 eV is HSE06's by our DFT code. These values leave out spin–orbit coupling, which hardly changes the ground state's gap.", "As the Fermi level rises through the gap, the defect's charge goes from +1 to 0. (+1/0) is shallow: no deeper state of its electron was found, and a hydrogen-like model with a calculated band mass of 0.27 free-electron masses binds it by roughly 0.03 eV. No negative state was found to be stable in the gap.", "Counting from the valence-band top, the study from r²SCAN's energies, in the same gap, has (+1/0) shallow, about 0.03 eV from the conduction-band bottom by a hydrogen-like model.", "At a charge of +1, it has 6 O at 1.81 Å, where Al had 6 O at 1.90 Å.", "In HSE06 some of the charge is in a band at a charge of 0, so that state is left out.", "At a charge of −1 the extra electrons spread widely from each of the search's usual starting structures that settled in PBEsol, whose conduction band lies too low. So three distorted starting structures were relaxed again at a k-point where that band lies 1.01 eV higher. None gave a settled structure with those electrons localised in the gap. A DX centre isn't ruled out.", "These further numbers aren't settled. A state at a charge of 0 isn't counted, since some of the charge is in a band. If it is counted, then by HSE06's own states, at +1 and 0, (+1/0) lies 0.44 eV inside the conduction band. The energy of so spread an electron depends on the cell. At its one k-point, the perfect crystal's lowest empty level lies 0.88 eV above the conduction-band bottom, and the electron gains up to 0.17 eV by exchange with itself.", "A shallow level's depth isn't the hybrid's own, since the model takes its mass and permittivity from the study in r²SCAN. HSE06 often makes so wide a gap too narrow, by a few tenths of an eV or, in the widest, by over 2 eV, so levels may lie further from one edge or both than is given, and one just inside the true gap may be missed."], "on_the_method": {"known_error": "Twenty donors' levels were 0.13 eV from measured ones on average, but the eight deeper than 0.1 eV were 0.3 off and the worst 1.2."}}, "run_times": {"this_property": ["Our DFT code, r²SCAN single point (18 atoms, 75 k-points): 11 s on 4 vCPUs (Intel Xeon).", "Our DFT code, HSE06 single point with band energies (18 atoms, 75 k-points, bands at 1 k-point): 76 s on 16 vCPUs (Intel Xeon).", "Our DFT code, r²SCAN single point with band energies (18 atoms, 144 k-points, bands at 4 k-points): 13 s on 4 vCPUs (Intel Xeon).", "Our DFT code, r²SCAN DFPT Γ-point phonons, permittivity and Born charges with their ground state (18 atoms, 75 k-points, further k-points of its own for the field's response): 55 s on 16 vCPUs (Intel Xeon).", "pydefect, finite-size charge corrections, 10 runs: 1 to 2 s each on 4 vCPUs, summing to 19 s.", "Its runs, timed or not, include those on the perfect crystal, and the semilocal search for the defect's structures."]}}